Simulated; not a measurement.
{"formula": "GaSe", "space_group": "P6_3/mmc", "property": "infrared spectrum", "method": {"name": "r²SCAN+rVV10, from the harmonic vibrations at Γ and the Born charges, with the response to a field in r²SCAN", "program": "dft", "known_error": "In our tests of r²SCAN on 200 measured infrared and Raman lines of 41 crystals, half of the frequencies were within 1.6% and nine in ten within 7%, soft ones worst, but no intensity was compared with a measurement."}, "notes": ["The lines are at their harmonic, transverse frequencies. Stability away from Γ wasn't calculated. Only some are described one by one, mostly the strongest. Intensities are areas, averaged over directions and for a mole of the formula as it's written. A relative one has the largest as 100, and is null where symmetry forbids the line. Brackets give the direction of the field that is absorbed. Only the main shares of the kinetic energy are given. A line with no motion named may still stretch bonds.", "The remaining notes are on the crystal's structure and ground state.", "The gap in r²SCAN+rVV10 is typically 20 to 30% too narrow, by our tests."], "caution": "Some of these results are doubtful; see the notes after them.", "values": {"infrared_active_lines": 2, "strongest_line_cm-1": 213, "its_intensity_km_per_mol": 259, "total_intensity_km_per_mol": 279, "highest_polar_longitudinal_frequency_cm-1": 252, "lines": [{"frequency_cm-1": 18, "symmetry": "E2g", "relative_intensity": null, "raman_active": true, "kinetic_energy": "Se 53%, Ga 47%"}, {"frequency_cm-1": 213, "symmetry": "E1u (⊥ c)", "relative_intensity": 100, "raman_active": false, "kinetic_energy": "Ga 53%, Se 47%", "motion": "stretches Ga–Se"}, {"frequency_cm-1": 239, "symmetry": "A2u (∥ c)", "relative_intensity": 8, "raman_active": false, "kinetic_energy": "Ga 53%, Se 47%"}, {"frequency_cm-1": 310, "symmetry": "B2u", "relative_intensity": null, "raman_active": false, "kinetic_energy": "Ga 85%, Se 15%"}], "all_absorbing_lines_cm-1": [213, 239], "their_relative_intensities": [100, 8]}, "structure": {"cell": {"a": 3.754, "c": 16.118}, "sites": [["Ga", "4f", "1/3", "2/3", 0.1746], ["Se", "4f", "1/3", "2/3", 0.6027]], "relaxed_in": "r²SCAN+rVV10", "starting_structure": "a measured one from the Crystallography Open Database"}, "ground_state": {"method": "r²SCAN+rVV10", "program": "dft", "energy_above_hull_meV_per_atom": 0, "magnetic_order": "none"}, "notes_on_the_results": {"notes": ["By symmetry, the optical modes are 2A1g + 2E1g + 2E2g, seen in Raman spectra alone; A2u + E1u, seen in infrared spectra alone; and 2B1g + 2B2u + 2E2u, seen in neither.", "The Born charges, as means over directions and each element's atoms, are 1.77 for Ga and −1.77 for Se.", "The lowest vibration at Γ, at 18 cm⁻¹, is too near zero to tell whether the crystal would distort."]}, "run_times": {"this_property": ["r²SCAN+rVV10 finite-difference Γ-point phonons with their ground state (8 atoms, 128 k-points): 27 s on 16 vCPUs (AMD EPYC).", "r²SCAN DFPT permittivity and Born charges with their ground state (8 atoms, 128 k-points, 784-point k-mesh for the field's response in a reduced basis): 80 s on 16 vCPUs (AMD EPYC).", "Together these used 29 vCPU-minutes."]}}